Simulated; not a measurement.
{"formula": "FeNi6Ag", "space_group": "P4/mmm", "property": "electric field gradients and quadrupole couplings", "method": {"name": "r²SCAN", "program": "our DFT code", "known_error": "In our tests on 74 crystals, none a known magnet or with a U, 83 quadrupole couplings lay typically 10% from the measured ones, but small ones can be far off, and in four salts with nearly degenerate d orbitals Fe's Mössbauer splittings were mostly 1.6 to 3 times too large."}, "notes": ["The gradients are for atoms at rest. Vzz is the tensor's principal value of largest size. A coupling is the size of eQVzz/h, for the isotope's tabulated quadrupole moment Q (Stone, IAEA, INDC(NDS)-0833, 2021). A site's number counts its element's sites in the structure's order.", "The gradients are those of the magnetic state, whose order, uneven filling of the orbitals or slight distortion can give a site a gradient or an asymmetry that the structure's symmetry forbids. Where it makes a site's atoms differ, the largest is given. An NQR line leaves out the hyperfine field of that order, which would split it.", "The remaining notes are on the crystal's structure and ground state.", "r²SCAN puts the magnetic metals Cr, Fe and Co too low in energy beside many of their compounds, so one that has been made can seem unstable, most of all where that element is among its competing phases.", "r²SCAN can give a metal moments that are too large, or that the real one lacks, and can choose the wrong order."], "caution": "Some of these results are doubtful; see the notes after them.", "structure": {"cell": {"a": 3.584, "c": 7.149}, "sites": [["Fe", "1a", 0, 0, 0], ["Ni", "1c", 0.5, 0.5, 0], ["Ni", "1d", 0.5, 0.5, 0.5], ["Ni", "4i", 0, 0.5, 0.2354], ["Ag", "1b", 0, 0, 0.5]], "relaxed_in": "r²SCAN", "starting_structure": "a guess, made by putting other elements into a known structure and scaling its cell"}, "values": {"sites": {"Fe": {"Vzz_1e21_V_per_m2": -0.48, "asymmetry": 0.0}, "Ni1": {"Vzz_1e21_V_per_m2": 0.05, "asymmetry": 0.0, "Vzz_axis": "along c", "isotope": "61Ni", "quadrupole_coupling_size_MHz": 0.18, "highest_NQR_line_MHz": 0.09}, "Ni2": {"Vzz_1e21_V_per_m2": 2.11, "asymmetry": 0.0, "Vzz_axis": "along c", "isotope": "61Ni", "quadrupole_coupling_size_MHz": 8.25, "highest_NQR_line_MHz": 4.13}, "Ni3": {"Vzz_1e21_V_per_m2": 1.69, "asymmetry": 0.26, "Vzz_axis": "at right angles to c", "isotope": "61Ni", "quadrupole_coupling_size_MHz": 6.62, "highest_NQR_line_MHz": 3.35}, "Ag": {"Vzz_1e21_V_per_m2": 0.16, "asymmetry": 0.0}}}, "ground_state": {"method": "r²SCAN", "program": "our DFT code", "energy_above_hull_meV_per_atom": 134, "magnetic_order": "ferromagnetic"}, "notes_on_the_results": {"notes": ["By Löwdin's projections, Ni1's d orbitals hold 8.81 electrons, and dxy + dx²−y² − (dxz + dyz)/2 − dz² is +0.02, with z along the axis of Vzz; Ni2's d orbitals hold 8.87 electrons, and dxy + dx²−y² − (dxz + dyz)/2 − dz² is +0.05, with z along the axis of Vzz; Ni3's d orbitals hold 8.84 electrons, and dxy + dx²−y² − (dxz + dyz)/2 − dz² is +0.06, with z along the axis of Vzz. These counts move charge from anions to cations, so they compare only between sites with like neighbours, and to about 0.03 electron. A positive imbalance makes Vzz more positive, but uneven p orbitals, which aren't counted, often outweigh it.", "The gradient at Ni1, Ni2 and Ni3 is less sure than the known error says. In our repeats of gradients over 0.3 × 10²¹ V/m² that passed our other checks, our DFT code's and VASP's sizes differed by over a quarter at 17 of 48 sites of Ni and 12 of 44 of Ir, against 4% of all others.", "At Fe and Ag, a coarser mesh of k-points may change the gradient by up to a quarter, or by 0.04 × 10²¹ V/m² where it is small."]}, "run_times": {"this_property": ["Our DFT code, r²SCAN single point with electric field gradients, 2 runs (8 atoms, spin-polarised): 53 s (1,944 k-points) and 75 s (4,096 k-points) on 16 vCPUs.", "Our DFT code, r²SCAN single point (8 atoms, 968 k-points, spin-polarised): 1.8 min on 4 vCPUs (AMD EPYC).", "Together these used 41 vCPU-minutes."]}}